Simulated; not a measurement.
{"formula": "BaSr3Bi4O12", "space_group": "P1", "property": "spin–orbit splittings at the band edges", "method": {"name": "r²SCAN with spin–orbit coupling", "program": "dft", "known_error": "In our tests on 11 semiconductors with no atom heavier than tellurium, r²SCAN's split-off energies were typically 5% under the measured ones (in Carrier and Wei, arXiv:cond-mat/0403409), while its gaps are usually too narrow, and its spin splittings have had only one test against measurement (Sakano et al., arXiv:1205.3005)."}, "notes": ["The bands, and so the gap, were made self-consistent with spin–orbit coupling, with no atom moved.", "Coordinates of k are in the reciprocal axes of the conventional cell."], "caution": "Some of these results are doubtful; see the notes after them.", "structure": {"cell": {"a": 6.004, "b": 6.134, "c": 8.571, "alpha": 89.85, "beta": 89.69, "gamma": 89.89}, "sites": [["Ba", "1a", -0.0007, 0.0023, -0.0005], ["Sr", "1a", 0.0189, 0.0865, 0.4987], ["Sr", "1a", 0.4919, 0.5795, 0.4994], ["Sr", "1a", 0.5197, 0.4894, 0.0008], ["Bi", "1a", 0.004, 0.5364, 0.7451], ["Bi", "1a", 0.0041, 0.5384, 0.2549], ["Bi", "1a", 0.5071, 0.0342, 0.7452], ["Bi", "1a", 0.5079, 0.0353, 0.2562], ["O", "1a", 0.1049, 0.5514, 0.9818], ["O", "1a", 0.1949, 0.8154, 0.6885], ["O", "1a", 0.224, 0.841, 0.3061], ["O", "1a", 0.2801, 0.3317, 0.6903], ["O", "1a", 0.3116, 0.3153, 0.31], ["O", "1a", 0.4349, 0.0763, 0.0163], ["O", "1a", 0.6103, 0.9912, 0.4926], ["O", "1a", 0.6903, 0.7443, 0.2023], ["O", "1a", 0.7165, 0.7264, 0.7978], ["O", "1a", 0.7916, 0.235, 0.2175], ["O", "1a", 0.8018, 0.2577, 0.7923], ["O", "1a", 0.9026, 0.5005, 0.5075]], "relaxed_in": "r²SCAN", "starting_structure": "a guess, made by putting other elements into another crystal's structure, and relaxing or resizing it with learned potentials"}, "values": {"r²SCAN_gap_without_the_coupling_eV": 0.64, "r²SCAN_gap_with_the_coupling_eV": 0.54, "valence_top_at": "near k = (0.5, 0.5, 0.28)", "conduction_bottom_at": "near k = (0.49, −0.01, 0.48)", "valence_spin_splitting_meV": 4, "conduction_spin_splitting_meV": 13, "conduction_spin_splitting_coefficient_α_eV_Å": 0.42}, "ground_state": {"method": "r²SCAN", "program": "dft", "energy_above_hull_meV_per_atom": 6, "magnetic_order": "none"}, "notes_on_the_results": {"notes": ["r²SCAN's gap with the coupling, 0.54 eV, is well under HSE06's with spin–orbit coupling, 0.96, which can make the spin splittings many times too large.", "Without the coupling, neither edge is a threefold level that lies clear of the other bands, so no split-off energy is given.", "Spins at the valence edge: the band's two branches lie 3.7 meV apart. The edge lies 0.163 Å⁻¹ from the zone-boundary point k = (0.5, 0.5, 0.5), where time reversal makes them meet, and 11 meV higher than the band there. That is more than the splitting, so the edge has been moved by something else, and no linear coefficient describes it. Close to that point the band's branches part by 2αk, with α of 0.06 eV Å roughly along [3 0 1] and under 0.05 across it, which doesn't count as the edge's.", "Spins at the conduction edge: the band's two branches lie 13 meV apart. The edge lies 0.018 Å⁻¹ from the zone-boundary point k = (0.5, 0, 0.5), where time reversal makes them meet, and 3.4 meV lower than the band there. Near that point they part by 2αk, with a linear coefficient α of 0.42 eV Å roughly along [3 1 1], 0.10 roughly along [2 1 −3], and next to nothing at right angles to both. The spins keep mostly to one axis, roughly along [1 0 0]. Their component along it makes up 97% of their squared length, with each direction of k weighted by its splitting squared. But the spin–orbit field that splits the branches keeps less to one axis than the spins do, since they follow it more fully along some axes than along others. The field's share, which is the largest α² over the sum of α² along α's three principal axes, is 94%, and counts as the overall share. Rashba's pattern makes up 11% of the spins' squared length, with the same weights.", "The remaining notes are on the crystal's structure and ground state.", "At its size, the gap in r²SCAN is typically 20 to 40% too narrow, by our tests, and can be under half the real one."]}, "run_times": {"this_property": ["r²SCAN+SOC single point with band energies (20 atoms, 60 k-points, with a search for the band edges over many further k-points): 3.3 min on 16 vCPUs (AMD EPYC)."]}}